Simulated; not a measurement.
{"material": "amorphous Ge₅₀Te₅₀", "family": "selector and phase-change alloys", "design": {"base": "Ge", "second": "Te", "second_percent": 50, "third": null, "third_percent": 0, "fourth": null, "fourth_percent": 0}, "nominal_atomic_percent": {"Ge": 50.0, "Te": 50.0}, "method": "One cell of this glass, which learned potentials quenched from the melt and DFT then relaxed. One cell's values scatter about the glass's. The melts were cooled under a load, which was chosen to bring six trial glasses near their measured densities. So fast a quench leaves more disorder than a real glass has, and the composition may really crystallise or unmix. VASP then calculated the cells in r²SCAN+rVV10 at one k-point, without spin. A cell counts as relaxed if no force is over 0.15 eV/Å. A learned potential proposes how the ions follow a strain or a field, and directions in which it slides are pinned. That can leave one cell's modulus a fifth too high. The moduli are Voigt's averages, an upper bound. Neighbours are counted within 0.4 Å of the sum of their covalent radii but not across four-membered rings, and their means are over the atoms. The mean bond length averages each kind of bond's median. The formation energy is from the elements' crystals and molecules, whose runs had their own cutoff and k-meshes, with no correction. The electrons' responses are plain r²SCAN's. The spectrum is of independent electrons on a finer mesh, with the empty bands raised by HSE06's shift. Tauc's line is fitted where α is 100,000 to 400,000 per cm. The index is at 1550 nm, from that spectrum alone. The index leaves out the defects' absorption, below the Tauc gap or under 0.25 eV in r²SCAN. A nearly gapless cell's index can be a fifth from the others'.", "check_against_measurements": {"summary": "Against measurements on chalcogenide films and glasses, this method's mean error, and its root-mean-square error in a change, were: density 3% low and 4% (32 cases, and 1 with no value); Young's modulus 14% low and 20% (32 cases); index 7% high and 11% (18 cases); dielectric constant κ 4% high and 24% (8 cases, and 2 with no value); Tauc gap 22% low and 29% (27 cases). Over amorphous materials of all sorts, they were 1% high and 2% for 50 bond lengths, and 1% high and 13% for 53 coordination numbers. Between like materials the Tauc gap did no better than predicting no change. There were too few cases to judge dielectric constant κ. No formation energy or thermal conductivity was compared.", "properties": {"density": {"bar": "met", "least_change_taken_as_resolved": "10%"}, "Young's modulus": {"bar": "missed, with an error in a change of 20%, against a bar of 13% and 44% for predicting no change", "least_change_taken_as_resolved": "22%"}, "refractive index": {"bar": "missed, with an error in a change of 11%, against a bar of 3.5% and 22% for predicting no change", "least_change_taken_as_resolved": "13%"}, "mean bond length": {"bar": "missed, with an error in a change of 2.7% among films, against a bar of 2% and 22% for predicting no change", "least_change_taken_as_resolved": "4%"}, "mean coordination number": {"bar": "missed, with an error in a change of 13% (15% among films), against a bar of 10% and 69% for predicting no change", "least_change_taken_as_resolved": "17%"}}, "failed": {"Tauc gap, between like materials": "an error in a change of 29%, against a bar of 9% and 24% for predicting no change"}}, "atoms_in_the_cell": {"Ge": 50, "Te": 50}, "density_g_per_cm3": 5.41, "youngs_modulus_gpa": 23.865, "mean_coordination": 3.04, "mean_bond_length_angstrom": 2.694, "formation_energy_ev_per_atom": 0.066, "static_dielectric_constant": 29.518, "refractive_index": 4.776, "tauc_gap_ev": 0.405, "bulk_modulus_gpa": 19.957, "shear_modulus_gpa": 9.174, "electronic_dielectric_constant": 16.95, "hse06_gap_between_levels_at_gamma_ev": 0.834, "failures": [], "structure_from_the_learned_potential": {"cubic_cell_side_angstrom": 14.516, "positions_angstrom": {"Ge": [[2.794, 5.813, 9.186], [11.529, 1.202, 1.157], [10.681, 0.678, 11.752], [11.862, 1.64, 5.388], [0.736, 14.49, 0.822], [9.082, 8.552, 9.944], [12.877, 2.888, 9.332], [4.404, 12.378, 10.337], [5.695, 5.303, 6.504], [9.28, 11.165, 12.316], [3.283, 3.215, 12.802], [9.662, 2.782, 1.757], [4.142, 6.955, 3.012], [8.183, 14.068, 14.465], [7.851, 7.901, 3.057], [6.411, 7.53, 7.526], [10.552, 10.227, 4.577], [4.96, 13.541, 5.335], [9.999, 3.071, 11.554], [1.607, 6.298, 4.485], [0.408, 6.172, 9.908], [3.392, 11.041, 3.259], [2.859, 7.486, 13.07], [0.279, 3.306, 7.754], [3.262, 5.092, 1.444], [8.452, 13.395, 4.99], [13.966, 7.806, 8.22], [6.884, 5.766, 14.169], [13.65, 3.753, 2.773], [4.929, 1.637, 7.52], [0.549, 7.592, 2.429], [13.376, 9.066, 5.042], [5.29, 8.879, 10.894], [0.788, 7.871, 11.656], [3.86, 12.874, 14.304], [8.066, 1.778, 5.409], [11.286, 6.884, 11.622], [2.535, 0.477, 8.001], [13.148, 10.963, 11.646], [11.458, 8.751, 8.319], [11.913, 7.028, 4.715], [5.958, 6.618, 11.814], [6.897, 10.08, 4.018], [0.733, 0.328, 11.476], [11.914, 0.128, 3.354], [7.171, 0.494, 12.427], [10.603, 14.188, 14.009], [10.94, 6.533, 2.399], [9.212, 5.135, 0.963], [1.906, 0.543, 4.253]], "Te": [[11.064, 11.148, 10.004], [0.623, 9.662, 9.74], [5.187, 3.669, 0.286], [1.773, 13.031, 9.677], [7.476, 3.096, 12.103], [3.999, 8.161, 8.631], [10.448, 3.8, 9.118], [5.911, 5.072, 3.926], [13.294, 6.013, 1.188], [7.13, 10.407, 9.851], [5.958, 7.918, 1.094], [3.718, 10.453, 12.201], [7.254, 3.366, 7.469], [5.911, 12.426, 3.075], [4.669, 1.563, 4.81], [13.794, 4.306, 11.352], [1.175, 8.516, 6.184], [6.261, 13.732, 7.564], [12.716, 0.288, 10.115], [10.285, 12.576, 3.083], [7.597, 6.273, 9.687], [3.124, 4.596, 6.889], [13.675, 5.157, 5.285], [1.655, 5.153, 13.831], [2.146, 8.813, 0.734], [1.128, 12.589, 13.629], [7.669, 1.071, 2.0], [8.366, 10.833, 6.103], [10.039, 7.234, 6.431], [9.995, 8.865, 1.687], [4.611, 9.295, 5.019], [12.372, 10.859, 6.655], [13.755, 2.027, 0.027], [14.224, 13.501, 3.037], [0.218, 0.874, 6.616], [11.504, 11.783, 14.008], [4.575, 14.514, 12.112], [8.683, 13.972, 10.566], [1.859, 2.343, 9.792], [3.198, 0.55, 1.416], [1.813, 3.579, 3.081], [4.528, 4.568, 10.749], [2.536, 12.554, 5.454], [13.953, 9.942, 2.704], [7.226, 11.726, 14.431], [9.172, 8.347, 12.638], [13.063, 8.456, 12.987], [10.046, 3.443, 4.297], [10.986, 4.748, 13.435], [10.011, 0.278, 6.807]]}}, "structure_relaxed_by_dft": {"cubic_cell_side_angstrom": 14.538, "positions_angstrom": {"Ge": [[2.822, 5.681, 9.193], [11.471, 1.26, 1.133], [10.709, 0.722, 11.788], [11.834, 1.821, 5.332], [0.713, 0.088, 0.814], [9.039, 8.556, 9.92], [12.863, 2.873, 9.281], [4.371, 12.324, 10.28], [5.679, 5.27, 6.515], [9.384, 11.265, 12.331], [3.243, 3.212, 12.9], [9.583, 2.849, 1.688], [4.19, 7.011, 3.128], [8.13, 14.064, 14.429], [7.938, 7.953, 3.003], [6.425, 7.503, 7.55], [10.721, 10.292, 4.554], [4.997, 13.446, 5.358], [10.009, 3.115, 11.614], [1.644, 6.206, 4.526], [0.449, 6.123, 9.888], [3.436, 11.007, 3.229], [2.921, 7.511, 13.01], [0.285, 3.14, 7.688], [3.154, 5.151, 1.498], [8.504, 13.446, 5.0], [13.917, 7.647, 8.158], [6.845, 5.861, 14.212], [13.621, 3.76, 2.798], [4.913, 1.607, 7.645], [0.727, 7.648, 2.437], [13.539, 9.08, 5.107], [5.292, 8.888, 10.863], [0.84, 7.882, 11.593], [3.806, 12.98, 14.158], [8.019, 1.715, 5.452], [11.312, 6.974, 11.605], [2.511, 0.296, 8.078], [13.248, 10.942, 11.625], [11.48, 8.726, 8.369], [11.98, 7.112, 4.751], [5.879, 6.649, 11.868], [7.029, 10.12, 4.009], [0.731, 0.41, 11.668], [11.912, 0.246, 3.349], [7.152, 0.493, 12.376], [10.576, 14.206, 14.022], [11.042, 6.556, 2.456], [9.212, 5.252, 0.925], [1.783, 0.477, 4.416]], "Te": [[11.086, 11.192, 10.08], [0.462, 9.659, 9.637], [5.157, 3.734, 0.335], [1.702, 12.998, 9.933], [7.543, 3.108, 12.414], [3.97, 8.055, 8.647], [10.451, 3.85, 9.159], [5.954, 5.093, 3.924], [13.404, 6.05, 1.255], [7.036, 10.387, 9.63], [5.904, 7.989, 1.124], [3.761, 10.456, 12.202], [7.176, 3.306, 7.527], [5.981, 12.428, 2.993], [4.614, 1.475, 4.928], [13.757, 4.304, 11.302], [1.286, 8.358, 6.232], [6.303, 13.74, 7.625], [12.788, 0.315, 10.214], [10.345, 12.643, 3.121], [7.594, 6.249, 9.761], [3.148, 4.476, 6.872], [13.687, 5.151, 5.292], [1.63, 5.232, 13.793], [2.106, 8.954, 0.57], [1.032, 12.648, 13.709], [7.662, 1.04, 1.966], [8.518, 10.886, 6.099], [10.106, 7.199, 6.515], [10.11, 8.914, 1.683], [4.745, 9.404, 5.063], [12.5, 10.86, 6.712], [13.67, 2.057, 14.457], [14.208, 13.587, 2.99], [0.118, 0.624, 6.696], [11.531, 11.811, 14.066], [4.595, 0.072, 11.866], [8.667, 14.207, 10.434], [1.824, 2.282, 9.778], [3.224, 0.562, 1.342], [1.749, 3.363, 2.944], [4.545, 4.5, 10.83], [2.515, 12.465, 5.441], [14.074, 9.979, 2.743], [7.162, 11.708, 0.04], [9.167, 8.484, 12.621], [13.147, 8.441, 13.005], [9.884, 3.493, 4.282], [11.015, 4.823, 13.45], [10.099, 0.316, 6.789]]}}, "run_times": ["melt and quench on a learned NEP in LAMMPS, and an anneal on PET-MAD-S 1.6, 6 runs (100 atoms): 728 to 1,445 s each on 4 vCPUs (AMD EPYC, Intel Xeon).", "r²SCAN+rVV10 relaxation in VASP, 6 runs (100 atoms): 580 to 1,070 s each on 16 vCPUs (AMD EPYC, Intel Xeon).", "r²SCAN response to a field in VASP, 2 runs (100 atoms): 2,903 to 3,787 s each on 16 vCPUs (AMD EPYC).", "r²SCAN+rVV10 force constants in VASP, 2 runs (100 atoms): 477 to 485 s each on 16 vCPUs (AMD EPYC, Intel Xeon).", "r²SCAN+rVV10 elastic constants in VASP, 6 runs (100 atoms): 904 to 1,262 s each on 16 vCPUs (AMD EPYC).", "HSE06 levels in VASP, 4 runs (100 atoms): 164 to 262 s each on 16 vCPUs (AMD EPYC, Intel Xeon).", "r²SCAN optical spectrum in VASP, 4 runs (100 atoms): 359 to 683 s each on 16 vCPUs (AMD EPYC).", "r²SCAN response to a field in VASP, with no result, 2 runs: 55 to 147 s each on 16 vCPUs (AMD EPYC, Intel Xeon)."]}